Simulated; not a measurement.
{"formula": "LuNi2B2C", "space_group": "I4/mmm", "property": "sound speeds, the Debye temperature, and rough estimates of the thermal conductivity", "method": {"name": "Christoffel's equation for sound, starting from the crystal as relaxed in rev-vdW-DF2", "program": "VASP 6.6.1", "run_in": "rev-vdW-DF2", "by_quantity": ["Debye temperature, longitudinal speed of sound, transverse speed of sound: rev-vdW-DF2, from the elastic constants"], "in_general": "The elastic constants, from strained cells in the ground state's own method, give the speeds and the Debye temperature. Cahill's model gives the conductivity of a glass, and Slack's formula a rough one for the crystal, with no scattering calculated and the anharmonicity guessed from Poisson's ratio. In our test on 51 measured crystals, with r²SCAN's elastic constants, Slack's was typically off by a factor of 2.6, either way. The ground state's own program gives the stresses. Our own scripts fit the elastic constants to them, and apply the published formulas."}, "structure": {"cell": {"a": 3.455, "c": 10.52}, "sites": [["Lu", "2a", 0, 0, 0], ["Ni", "4d", 0, 0.5, 0.25], ["B", "4e", 0, 0, 0.3586], ["C", "2b", 0, 0, 0.5]], "relaxed_in": "rev-vdW-DF2", "starting_structure": "a calculated one from the Materials Project"}, "values": {"longitudinal_sound_speed_of_a_polycrystal_in_km/s": 5.87, "shear_sound_speed_of_a_polycrystal_in_km/s": 2.96, "Debye_mean_of_the_sound_speeds_in_km/s": 3.27, "highest_sound_speed_in_any_direction_in_km/s": 6.55, "lowest_sound_speed_in_any_direction_in_km/s": 2.57, "acoustic_impedance_of_a_polycrystal_in_MRayl": 50.6, "Debye_temperature_from_the_elastic_constants_in_K": 446, "least_lattice_thermal_conductivity_at_300_K_by_Cahill's_model_in_W/(m_K)": 1.16, "lattice_thermal_conductivity_at_300_K_by_Slack's_formula_in_W/(m_K)": null}, "notes_on_the_results": {"notes": ["Sound, from the elastic constants by VASP's rev-vdW-DF2: in a polycrystal 5.87 km/s lengthwise and 2.96 in shear, from a bulk modulus of 196 GPa, a shear modulus of 75.7 GPa and a density of 8.62 g/cm³. Its acoustic impedance is 50.6 MRayl.", "The three waves' speeds in km/s are 5.73, 4.10 and 2.57 along a; 6.02, 2.57 and 2.57 along c. Over all directions they range from 2.57 to 6.55.", "Debye temperature: 446 K, from a mean speed of 3.27 km/s, which is over the single crystal's directions and weights the slowest waves most.", "Cahill's model gives 1.16 W/(m K) at 300 K for the conductivity that its lattice would have as a glass, which is roughly the least that it could have.", "In rev-vdW-DF2 it is a metal, whose electrons carry and scatter heat, so Slack's estimate is left out."]}, "run_times": {"this_calculation": ["The learned potential PET-OMat, finite-difference Hessian to precondition DFT's relaxation, 4 runs (6 atoms): 5 to 6 s each on 4 vCPUs (AMD EPYC), summing to 22 s.", "VASP, rev-vdW-DF2 relaxation in a fixed cell for the elastic constants, 4 runs (6 atoms, 20×20×20 k-mesh, 3 steps): 32 to 90 min each on 16 vCPUs, summing to 4.0 h.", "Together these used 63 vCPU-hours."]}}